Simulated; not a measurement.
{"formula": "C10H9BrClNO2", "space_group": "P2_1", "property": "effective masses", "method": {"name": "r²SCAN+rVV10 without spin–orbit coupling or phonons, as the bare bands' conductivity masses, averaged over each edge's carriers at 300 K", "program": "The DFT code and BoltzTraP2 26.3.1"}, "notes": ["A carrier's mass is the harmonic mean over directions.", "The distance to the next band is the least at one k-point, among the states within 0.1 eV of the edge.", "A density-of-states mass gives the effective density of states at 300 K, and can lie under the conductivity mass where a band isn't parabolic.", "Values are capped at 50 mₑ. A heavier mass is only rough, and the interpolation's noise can make it far too light.", "Coordinates of k are in the reciprocal axes of the conventional cell.", "The remaining notes are on the crystal's structure and ground state.", "In a crystal of molecules, the gap in r²SCAN+rVV10 was typically 35 to 45% narrower than by G₀W₀ in our tests."], "values": {"electron_mass_mₑ": 4.2, "electron_masses_by_direction_mₑ": {"along a": 2.0, "along b": 4.8, "normal to the ab plane": "over 50"}, "electron_density_of_states_mass_mₑ": 4.6, "effective_density_of_conduction_states_at_300_K_per_cm3": 2.5e+20, "conduction_bottom_at": "zone-boundary point k = (0.5, 0, −0.5)", "distance_to_the_next_conduction_band_eV": 0.08, "hole_mass_mₑ": 10, "hole_masses_by_direction_mₑ": {"at 8° from a": 7.9, "along b": 8.0, "at 8° from the normal to the ab plane": 28}, "hole_density_of_states_mass_mₑ": 7.4, "effective_density_of_valence_states_at_300_K_per_cm3": 5e+20, "valence_top_at": "zone-boundary point k = (0.5, 0, −0.5)", "distance_to_the_next_valence_band_eV": 0.0}, "structure": {"cell": {"a": 5.86, "b": 7.578, "c": 11.239, "beta": 95.91}, "sites": [["C", "2a", 0.0009, 0, 0.0615], ["C", "2a", 0.0327, 0.9372, 0.3784], ["C", "2a", 0.0393, 0.7422, 0.3396], ["C", "2a", 0.0617, 0.555, 0.7258], ["C", "2a", 0.0815, 0.0721, 0.1719], ["C", "2a", 0.126, 0.0145, 0.9633], ["C", "2a", 0.2925, 0.1599, 0.1837], ["C", "2a", 0.3341, 0.1031, 0.9773], ["C", "2a", 0.3909, 0.8154, 0.4326], ["C", "2a", 0.4198, 0.1749, 0.0867], ["H", "2a", 0.0222, 0.7271, 0.2424], ["H", "2a", 0.0797, 0.453, 0.5505], ["H", "2a", 0.0599, 0.9598, 0.8776], ["H", "2a", 0.0909, 0.1638, 0.6226], ["H", "2a", 0.164, 0.4337, 0.9494], ["H", "2a", 0.2317, 0.5045, 0.7577], ["H", "2a", 0.3306, 0.0795, 0.4648], ["H", "2a", 0.3556, 0.2221, 0.2676], ["H", "2a", 0.4187, 0.7455, 0.9047], ["O", "2a", 0.2629, 0.6788, 0.3852], ["O", "2a", 0.4117, 0.2934, 0.5235], ["N", "2a", 0.2705, 0.9664, 0.422], ["Br", "2a", 0.4985, 0.1371, 0.8417], ["Cl", "2a", 0.1178, 0.7732, 0.6668]], "relaxed_in": "r²SCAN+rVV10", "starting_structure": "a measured one from the Crystallography Open Database"}, "ground_state": {"method": "r²SCAN+rVV10", "program": "dft", "energy_above_hull_meV_per_atom": 259, "magnetic_order": "none"}, "notes_on_the_results": {"notes": ["Electrons, whose edge lies at the zone-boundary point k = (0.5, 0, −0.5): 2.03 mₑ along a, 4.77 along b and 150 normal to the ab plane, with a harmonic mean of 4.23. Their density-of-states mass, with all bands and valleys, is 4.64 mₑ. At the edge's own wavevector, the next band lies 0.27 eV higher. Among the states within 0.1 eV of the edge, that vertical distance falls to about 0.08 eV."], "on_the_method": {"known_error": "We have no test on crystals of molecules or on bands as narrow as its electrons' and holes', whose masses depend strongly on the functional, and whose real carriers often hop as small polarons."}}, "run_times": {"this_property": ["r²SCAN+rVV10 single point with band energies, 5 runs (48 atoms, 24 k-points): from 20 s (bands at 38 k-points) to 1.7 min (bands at 320 k-points) on 16 vCPUs, summing to 4.2 min.", "BoltzTraP2, band interpolation and Boltzmann transport (48 atoms, 8 bands, 327 irreducible k-points): 5 s on 4 vCPUs (AMD EPYC).", "Together these used 68 vCPU-minutes."]}}